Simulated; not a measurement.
{"formula": "Ca4GaN", "space_group": "Cmcm", "property": "magnetic ground state among collinear orders", "method": {"name": "r²SCAN+rVV10", "program": "dft", "known_error": "On metals with no moment on V to Ni or in an f shell in our tests, it told rightly whether a magnet has a net moment or is an antiferromagnet in 4 of 7, gave moments to 7 of 18 that have no magnetic order, and made weak magnets' moments several times too large. Its competing phases and elements may have used any of our builds. Put on one zero, their energies agreed within 0.13 meV per atom in nine of ten, but about one magnetic run in fifty ended in another state."}, "notes": ["The moments are spins alone, and a site's is that within a sphere whose radius is about 0.4 of its atom's shortest bond.", "The polarisation is averaged over about 0.1 eV.", "r²SCAN+rVV10 can give a metal moments that are too large, or that the real one lacks, and can choose the wrong order."], "caution": "Some of these results are doubtful; see the notes after them.", "values": {"magnetic_order": "ferromagnetic", "kind_of_order_is_decided_in_this_method": false, "net_moment_μB_per_formula_unit": 0.23, "magnetisation_T": 0.017, "site_moments_μB": {"Ga": -0.12}, "spin_polarisation_at_fermi_level_percent": 44, "list_of_orders": [{"order": "parallel spins", "energy_meV_per_magnetic_atom": 0}, {"order": "no moments", "energy_meV_per_magnetic_atom": 80}]}, "structure": {"cell": {"a": 4.869, "b": 18.105, "c": 6.933}, "sites": [["Ca", "4a", 0, 0, 0], ["Ca", "4c", 0, 0.4149, 0.25], ["Ca", "8f", 0, 0.1788, 0.5033], ["Ga", "4c", 0, 0.6101, 0.25], ["N", "4c", 0, 0.9065, 0.25]], "relaxed_in": "r²SCAN+rVV10", "starting_structure": "a calculated one from the Alexandria database"}, "ground_state": {"method": "r²SCAN+rVV10", "program": "dft", "energy_above_hull_meV_per_atom": 31}, "notes_on_the_results": {"notes": ["By their coarse meshes of k-points, the list's energies can be several meV off.", "The magnetic order is undecided, since no order with opposed spins was tried. The values are for parallel spins.", "This is the lowest state found from two collinear starts. The list's distances and energies, per Ga, are from rougher runs with fewer k-points, on the structure relaxed from parallel spins. With the two compared states relaxed and with the full k-points, the best other state lies 62 meV per Ga higher."]}}